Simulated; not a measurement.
{"material": "amorphous As₇Se₆₅Te₂₈", "nominal_atomic_percent": {"As": 7.0, "Se": 65.0, "Te": 28.0}, "how_its_cells_were_made": "A learned potential (a NEP) cooled 6 melts of about 100 atoms (starting temperature 1200 K) at 0.7 K/ps, under 0.3 GPa, and another, PET-MAD, annealed them. VASP, in r²SCAN+rVV10 without spin, then relaxed each glass's atoms and volume at 0 K. The melts were cooled under a load, which was chosen to bring six trial glasses near their measured densities. So fast a quench leaves more disorder than a real glass has, and the composition may really crystallise or unmix.", "cells": 6, "density": {"method": "The volume that VASP's r²SCAN+rVV10 gave after the learned potential's quench.", "known_error": "It was about 4% under the measured density in 32 chalcogenide glasses and films.", "g_per_cm3": 4.83}, "thermal_conductivity": {"method": "Calculated by the harmonic theory of Allen and Feldman, in r²SCAN+rVV10 without spin, by our plane-wave PAW DFT code. That relaxed each cell's atoms again at its volume, to 0.003 eV/Å, and found its force constants by perturbation theory, at 300 eV and Γ. They were interpolated to 4×4×4 wavevectors, with the long-ranged forces of the Born charges. Those forces are left out in cells 3, 4 and 5, where the filled and empty levels at that k-point, which may be a defect's, lie within 0.5 eV, and the levels there are smeared by 0.05 eV. A mode's diffusivity sums its couplings to the others by the heat flux, and we gave that sum's delta function a Gaussian's standard deviation of 0.31 to 0.32 meV, which is four spacings of the lower half of the modes. The modes have Bose–Einstein statistics, and the structure is frozen at every temperature. Anharmonicity, the long free paths of sound waves, any electrons' heat and a film's interfaces are left out.", "known_error": "It usually reads low, and it failed its check on changes. For about 35 chalcogenide glasses and films at room temperature, it gave a median of about 0.75 of the measured value, and 0.6 to 1.15 for eight in ten. Most bulk selenides read about 0.7, as did Ge₂Sb₂Te₅, the best-measured film, while one laboratory's films and two Te-rich glasses mostly read high. It followed the changes among bulk Ge–Ga–Se glasses, but among like tellurides it did worse than assuming none. Other temperatures are unchecked, and many such glasses soften or crystallise below 600 K.", "numerical_tests": "In tests on about ten chalcogenide cells, another k-point moved the value at 300 K by up to 4%, and the recommended 500 eV by about 1% at most. Leaving out the Born charges' forces lowered it by 2 to 6%. VASP's force constants, with our own sum, gave 7% more in one cell. Twice the atoms moved GeSe₂'s by −1 ± 3%.", "cautions": ["Some of these results are doubtful; see the notes after them."], "at_300_k_w_per_m_k": 0.142, "its_standard_error_over_the_cells": 0.001, "by_cell_at_300_k_w_per_m_k": {"1": 0.143, "2": 0.145, "3": 0.139, "4": 0.144, "5": 0.144, "6": 0.137}, "thermal_diffusivity_at_300_k_mm2_per_s": 0.113, "by_temperature_w_per_m_k": {"100 K": 0.133, "150 K": 0.138, "200 K": 0.14, "250 K": 0.141, "300 K": 0.142, "400 K": 0.142, "500 K": 0.143, "600 K": 0.143}, "notes_on_the_results": {"cautions": ["In cell 5, some interpolated modes away from Γ are imaginary, and are left out."]}}, "minimum_thermal_conductivity": {"method": "Cahill and Pohl's formula, for comparison, with the speeds of sound from Voigt's averages of VASP's r²SCAN+rVV10 elastic constants. For those a learned potential proposed how the ions follow a strain.", "known_error": "It reads high. For about 35 chalcogenides, the value at 300 K was a median 1.3 times the measured one, and 1.1 to 2.1 for eight in ten. Such cells' Young's moduli average about 14% under the measured ones, so the speeds are probably a little low.", "longitudinal_and_transverse_speeds_km_per_s": [2.09, 1.12], "at_300_k_w_per_m_k": 0.24, "at_high_temperature_w_per_m_k": 0.24}, "thermodynamics": {"method": "Our harmonic sums over the same r²SCAN+rVV10 modes of our DFT code, at constant volume.", "known_error": "They weren't checked against measurements. They leave out anharmonicity, expansion, the glass transition and the configurational entropy.", "heat_capacity_j_per_g_k": {"100 K": 0.208, "150 K": 0.237, "200 K": 0.25, "250 K": 0.257, "300 K": 0.261, "400 K": 0.265, "500 K": 0.267, "600 K": 0.268}, "vibrational_entropy_at_300_k_j_per_k_and_mole_of_atoms": 46.3, "zero_point_energy_mev_per_atom": 21.7}, "vibrations": {"method": "Our sums over the same harmonic r²SCAN+rVV10 modes and Allen–Feldman diffusivities of our DFT code, with the cells pooled. A participation ratio is 1 where all atoms share a mode's energy equally.", "known_error": "They weren't checked against measurements. In four cells of various glasses, VASP's wavenumbers agreed within about 5 cm⁻¹ (root mean square). So small a cell describes the lowest band poorly, and overstates a localised mode's participation ratio.", "columns": ["per cent of the modes", "their mean diffusivity in mm²/s", "per cent of the conductivity at 300 K", "their mean participation ratio at Γ", "per cent of the infrared intensity at Γ, by the Born charges of cells 1, 2 and 6"], "by_wavenumber_per_cm": {"0 to 20": [3.7, 0.415, 14.3, 0.45, 1.0], "20 to 40": [12.0, 0.259, 28.7, 0.49, 4.6], "40 to 60": [13.7, 0.185, 23.2, 0.48, 6.6], "60 to 80": [12.6, 0.131, 15.0, 0.44, 7.4], "80 to 100": [10.5, 0.093, 8.8, 0.36, 9.0], "100 to 120": [9.1, 0.058, 4.7, 0.28, 9.4], "120 to 140": [5.2, 0.034, 1.6, 0.16, 11.1], "140 to 160": [2.8, 0.013, 0.3, 0.06, 5.1], "160 to 180": [3.9, 0.016, 0.6, 0.07, 9.7], "180 to 200": [5.1, 0.018, 0.8, 0.1, 11.2], "200 to 220": [6.3, 0.018, 1.0, 0.11, 9.0], "220 to 240": [6.3, 0.011, 0.6, 0.09, 7.7], "240 to 260": [4.9, 0.007, 0.3, 0.07, 5.1], "260 to 280": [3.8, 0.004, 0.1, 0.05, 3.1], "280 to 300": [0.2, 0.0, 0.0, 0.02, 0.0]}}, "dielectric_response": {"method": "Perturbation theory in r²SCAN+rVV10 by our DFT code, on one shifted k-point, with the ions' part from the harmonic modes at Γ. One soft mode can dominate that part in a cell, so these are medians over cells 1, 2 and 6.", "known_error": "These weren't checked against measurements, and defect levels in a quenched cell's gap can inflate them. In 99 chalcogenide cells the electronic constant was a median 6% above that of a method in VASP, and the static one 9%. In cells 1, 2 and 6, the program warned that the k-points may be too few for this response.", "electronic_dielectric_constant": 12.0, "static_dielectric_constant": 22.9, "mean_born_charges_e": {"As": 1.87, "Se": -0.66, "Te": 1.03}}, "run_times": ["r²SCAN+rVV10 relaxation, perturbation theory with a field and Allen–Feldman sums in our DFT code, 3 runs (98 to 102 atoms): 1,537 to 3,045 s each on 16 vCPUs (AMD EPYC).", "r²SCAN+rVV10 relaxation, perturbation theory and Allen–Feldman sums in our DFT code, 3 runs (98 to 102 atoms): 1,044 to 3,055 s each on 16 vCPUs (AMD EPYC)."]}